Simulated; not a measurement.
{"property": "capture of carriers at a defect's level", "host": "zinc-blende GaAs", "formula": "GaAs", "space_group": "F-43m", "defect": "Cu on a site of Ga next to a vacancy of As", "symbol": "Cu_Ga–v_As", "level": "(-2/-3)", "series": ["Capture at the levels of Cu_Ga–v_As in zinc-blende GaAs", "Capture at the (-2/-3) level of Cu_Ga in zinc-blende GaAs, alone and with a neighbouring defect", "Capture at the (-2/-3) level of v_As in zinc-blende GaAs, alone and with a neighbouring defect"], "method": "Every value is calculated by DFT, and not measured, in our plane-wave PAW DFT code. Each is under its method's name: the screened hybrid HSE06; DD-r²SCAN, which is r²SCAN with a share of 1/ε∞ = 0.086 of unscreened exact exchange; the middle-range hybrid HISS; or plain r²SCAN, whose gap is too narrow. The cell has 216 sites, on r²SCAN's lattice, with one mean-value k-point and smooth cutoffs centred on 360 eV (HSE06 and HISS) and 450 eV (DD-r²SCAN and r²SCAN). The defect's runs and the band edges take large frozen cores for As. Each charge's start came from a search of many sites, shapes and spins in r²SCAN and HSE06, on an earlier build. HSE06 relaxed those starts. To find two states that a downhill path joins, one charge's structure is then given the other charge and relaxed. Each method relaxed both states at those spins, and followed each along the line through the minima, with closed shells kept unpolarised. Lower electronic states were searched for at both minima's structures, and not at the other points. The points take a looser SCF tolerance than the default, which moved a test's energy by under 0.2 meV. Where the carrier leaves its orbital on the defect, the difference of the two curves is extended as a straight line. Levels have Kumagai and Oba's correction (Phys. Rev. B 89, 195205), and count from that method's own band edges. The ions beyond the cell are added, as a second vibration that a point charge displaces, to the relaxation energies, Huang–Rhys factors, light, barriers and cross-sections. Cross-sections follow Alkauskas, Yan and Van de Walle (Phys. Rev. B 90, 075202), on each method's anharmonic curves. All take HSE06's electron–phonon coupling with the bands within 26 meV of the edge, uncorrected for the cell's charge, and a point charge's Sommerfeld factor at HSE06's harmonic mean mass. That analysis is by our own code. There is no spin–orbit coupling, dispersion term, vibrational entropy or narrowing of the gap by vibrations.", "lab_check": {"result": "This kind missed most of the marks that were set before it was compared with measurements. Only its levels passed. The figures are HSE06's, mostly for Si, Ge and GaN, and no gate oxide or silicon nitride was checked.", "levels": "Passed in HSE06 and DD-r²SCAN, and missed in the other two. 55 of 57 were found, and missed by 0.13 eV on average (10% of the gap), and by up to 0.67. DD-r²SCAN's missed by 0.13, HISS's by 0.18 and r²SCAN's by 0.28. Differences within a host missed by 0.14 eV, which is 90% of their mean size, though those over 0.2 eV had the right sign in 93% of pairs. The only three in oxides (Ga₂O₃ and ZnO) were all about 0.4 eV too shallow (34 to 71% of their depth). HSE06's gaps of GaN and AlN are 8% too narrow, and the other hybrids' 5 to 16% too wide. Oxides' gaps may be further off.", "relaxation_energies": "Missed. 20 were too large by 0.17 eV on average (53% of the measured mean), as an offset and not a factor, and the other hybrids' were larger still. In GaN about 0.07 eV of that comes from how the measured ones are defined. Changes within a host were good to 28%, and those over 0.1 eV had the right sign in 96% of pairs. Ten phonon energies were 37% too low, largely as they leave out the ions beyond the cell.", "light": "Missed. All 16 energies were too low, by 0.45 eV on average (17%; DD-r²SCAN's missed by 12% and HISS's by 11%) and by up to 1.3 in ZnO, though changes over 0.2 eV within a host all had the right sign. Ten widths in GaN were within 11% on average, but their order was unreliable.", "cross_sections": "Missed badly. 30 of 44 got a value. The 16 that release under three times their relaxation energy were off by a median factor of 10, and by up to 10⁵. The other 14 were off by a median factor of about 6,000, and by up to 10¹⁰ or more, nearly all too low, as were all 7 at attractive centres.", "barriers": "Missed. The cross-sections' own had a value for only 11, which missed by 0.02 eV on average, or as much as their size. Of the 16 classical barriers on the curves, 8 were under 0.1 eV, and the rest were 0.12 to 2.3 eV. So a high barrier or a small cross-section here doesn't show that the real capture is slow."}, "known_error": "A random sample, of 69 levels of 25 defects, was repeated in HSE06 in a cell about twice as large, at one k-point. In gaps over 2 eV the levels moved by 0.3% of the gap on average, the relaxation energies by 1.5% of their mean and the barriers by 5% of theirs. In narrower gaps those were 1.3%, 7% and 27%, the last mostly in a few cases. Cross-sections typically moved under twofold, but at worst by over 10⁵ (in Ge). By the later, fuller set of those repeats, about one in nine distances between the minima, and one in seven Huang–Rhys factors, moved by 10% or more. Searching 26 crossings in all coordinates changed their barriers by about 20% of their mean, and lowered 5 by over 0.1 eV. In a small cell, VASP's HSE06 repeated 172 sums of the two relaxation energies to 0.3% of their mean in the wider gaps, and to 0.5% in the narrower. In one more it ended in another electronic state, and was 55% higher. A barrier that rests on an extended curve is rough. Searching 61 defects again, with three times the random moves, found a lower state at 7 of their 183 stable charges (4%).", "definitions": "Q is the mass-weighted distance along the straight line from the higher charge's minimum (x = 0) to the lower's (x = 1). A charge's relaxation energy is its energy at the other's structure above its own minimum. Its phonon energy is from the cell's curvature along Q about that minimum, and its Huang–Rhys factor counts the phonons in its relaxation. A barrier on the curves is the least classical energy at which the two states meet, with the carrier at its band's edge. Tunnelling or a crossing off the line can make a real activation energy far lower, and a repulsive centre's field adds to it. Marcus's is (released − λ)²/4λ, for the mean relaxation energy λ, where the two are within twofold. A capture is inverted if it releases more than the final charge's relaxation energy. Light's energies are vertical ones, between the level and that band's edge. They're given where they lie in the gap and both charges keep the carrier on the defect, and don't show that it glows. A width is at half height, for a Gaussian. It takes one vibration along the line for all those in the cell, and so is narrower than they would give wherever soft and stiff ones both take part. A cross-section is for direct capture by many phonons alone, into one final structure, and is the coefficient over √(3kT/m), with the density-of-states mass. It leaves out capture through excited or hydrogen-like states, other vibrations, Auger capture and light, so a real one can be far larger. The carrier is taken to be in its band, though many oxides trap holes by themselves. A host's atom between the sites, with an empty site beside it, has sometimes just swung aside by about 1 Å, with its bonds whole. A small v is a vacancy.", "notes_with_values_in_HSE06_unless_they_name_another_method": ["Some of these results are doubtful; see the notes after them."], "band_gap_eV": {"HSE06": 1.35, "DD-r²SCAN": 1.35, "HISS": 1.72, "r²SCAN": 0.96}, "level_above_valence_band_eV": {"HSE06": 1.26, "DD-r²SCAN": 1.26, "HISS": 1.51, "r²SCAN": 1.02}, "distance_between_the_minima_u½Å": {"HSE06": 8.31, "DD-r²SCAN": 8.58, "HISS": 9.7, "r²SCAN": 8.17}, "longest_move_of_an_atom_Å": {"HSE06": 0.72, "DD-r²SCAN": 0.77, "HISS": 0.92, "r²SCAN": 0.72}, "part_of_each_relaxation_energy_from_ions_beyond_the_cell_eV": 0.01, "states": [{"charge": -2, "net_spin_μB": 1, "structure_in_HSE06": "One Cu lies on a 4-fold site of Ga, with 3 As at 2.32 to 2.33 Å. A 4-fold site of As is empty, 2.74 Å from the Cu. Of the host's other atoms, these have drawn together: Ga–Ga from 4.01 to 2.85 Å.", "relaxation_energy_eV": {"HSE06": 0.37, "DD-r²SCAN": 0.39, "HISS": 0.58, "r²SCAN": 0.31}, "phonon_energy_meV": {"HSE06": 8, "DD-r²SCAN": 9, "HISS": 10, "r²SCAN": 8}, "Huang_Rhys_factor": {"HSE06": 43.0, "DD-r²SCAN": 44.0, "HISS": 54.0, "r²SCAN": 38.0}}, {"charge": -3, "net_spin_μB": 0, "structure_in_HSE06": "One Ga lies between the sites, with 3 As at 2.60 to 2.93 Å and 2 Ga at 2.63 to 2.64 Å. One Cu lies 0.33 Å from a 4-fold site of Ga, with 3 As at 2.33 Å. A 4-fold site of As is empty, 1.34 Å from the Ga and 2.78 Å from the Cu. A 4-fold site of Ga is empty, 1.22 Å from the Ga and 4.28 Å from the Cu. The two empty sites are 2.45 Å apart. Those two atoms are 3.71 Å apart.", "relaxation_energy_eV": {"HSE06": 0.48, "DD-r²SCAN": 0.51, "HISS": 0.59, "r²SCAN": 0.45}, "phonon_energy_meV": {"HSE06": 13, "DD-r²SCAN": 13, "HISS": 14, "r²SCAN": 13}, "Huang_Rhys_factor": {"HSE06": 36.0, "DD-r²SCAN": 38.0, "HISS": 42.0, "r²SCAN": 35.0}}], "electron_capture": {"reaction": "Cu_Ga–v_As(-2) + e⁻ → Cu_Ga–v_As(-3)", "centre": "repulsive", "energy_released_eV": {"HSE06": 0.09, "DD-r²SCAN": 0.09, "HISS": 0.21, "r²SCAN": -0.06}, "barrier_on_the_curves_eV": {"HSE06": 0.1, "DD-r²SCAN": 0.12, "HISS": 0.14, "r²SCAN": 0.15}, "Marcus's_barrier_eV": {"HSE06": 0.07, "DD-r²SCAN": 0.07, "HISS": 0.06, "r²SCAN": 0.13}, "absorbed_light_that_frees_the_carrier_eV": {"HSE06": 0.46, "DD-r²SCAN": 0.48, "HISS": 0.79, "r²SCAN": 0.24}, "direct_multiphonon_cross_section_at_300_K_cm²": {"HSE06": 3.1e-18, "DD-r²SCAN": 1.8e-18, "HISS": 1.8e-18, "r²SCAN": 2.3e-19}, "its_range_among_the_hybrids_in_decades": 0.2, "in_HSE06": {"coupling_eV_per_u½Å": 0.0078, "coupling_taken_at": "Cu_Ga–v_As(-3)", "Sommerfeld_factor_at_300_K": 0.064, "coefficient_at_300_K_cm³_per_s": 1.5e-10, "cross_section_cm²": {"150 K": 4.5e-20, "450 K": 1.3e-17}, "its_activation_energy_near_300_K_eV": 0.11}}, "hole_capture": {"reaction": "Cu_Ga–v_As(-3) + h⁺ → Cu_Ga–v_As(-2)", "centre": "attractive", "energy_released_eV": {"HSE06": 1.26, "DD-r²SCAN": 1.26, "HISS": 1.51, "r²SCAN": 1.02}, "barrier_on_the_curves_eV": {"HSE06": "not found, as too few points count", "DD-r²SCAN": "not found, as too few points count", "HISS": "not found, as too few points count", "r²SCAN": "not found, as too few points count"}, "Marcus's_barrier_eV": {"HSE06": 0.4, "DD-r²SCAN": 0.36, "HISS": 0.36, "r²SCAN": 0.27}, "emitted_light_eV": {"HSE06": 0.89, "DD-r²SCAN": 0.87, "HISS": 0.93, "r²SCAN": 0.71}, "its_width_at_0_K_eV": {"HSE06": 0.11, "DD-r²SCAN": 0.11, "HISS": 0.12, "r²SCAN": 0.1}, "no_cross_section": "The curves give none."}, "agreement_between_methods": {"the_level_lies": {"in the gap's upper half": "HSE06, DD-r²SCAN and HISS", "outside the gap": "r²SCAN"}, "the_electron's_capture_is": {"not inverted": "HSE06, DD-r²SCAN, HISS and r²SCAN"}, "the_hole's_capture_is": {"inverted": "HSE06, DD-r²SCAN, HISS and r²SCAN"}, "range_of_λ_among_the_hybrids_as_percent_of_its_mean": 33}, "atoms_in_HSE06": {"orbital_that_takes_the_carrier": "By Löwdin's projections at x = 0.43 and one k-point, which can make like atoms differ, it has 29% on Ga3 (mostly p), 9% on Ga2 (mostly s) and 7% on Ga1 (mostly p), and 16% on the half of the atoms that is furthest from the defect.", "bonds_and_near_distances_that_change_most_Å_from_-2_to_-3": ["Ga3–Ga1 3.532 → 2.634", "Ga1–As6 2.521 → 2.928", "Ga1–As4 2.642 → 2.906", "Ga3–Ga2 3.538 → 3.769", "Ga1–Cu1 3.927 → 3.708", "Ga1–Ga2 2.850 → 2.640", "Ga2–Cu1 3.929 → 4.075", "Ga3–As7 2.493 → 2.598", "Ga1–As5 2.521 → 2.601"], "shortest_distances_between_a_vacancy's_neighbours_Å": ["Ga–Ga 2.85 → 2.64 (4.01 in the perfect crystal)", "Ga–Ga 3.53 → 2.63 (4.01 in the perfect crystal)", "Ga–Ga 3.54 → 3.77 (4.01 in the perfect crystal)", "Ga–Cu 3.93 → 3.71 (4.01 in the perfect crystal)", "Ga–Cu 3.93 → 4.08 (4.01 in the perfect crystal)", "Ga–Cu 4.08 → 4.09 (4.01 in the perfect crystal)"], "columns": "atom | place at x = 0, in Å from the defect's middle | move to x = 1, in Å | moments at x = 0 and 1, in μB | Bader charges likewise", "nearest_atoms": ["Cu1 | 0.79 0.79 -0.79 | 0.02 0.02 -0.04 | 0.01 0.00 | 0.17 0.17", "Ga1 | -2.12 -1.78 -0.23 | 0.45 0.10 0.56 | 0.05 0.00 | 0.57 0.49", "Ga2 | -2.12 0.23 1.79 | -0.14 0.18 0.04 | 0.05 0.00 | 0.57 0.53", "Ga3 | 0.53 -2.09 2.09 | -0.13 -0.17 -0.24 | 0.35 0.00 | 0.54 0.52", "As1 | 2.01 -0.78 -1.99 | -0.01 -0.02 0.00 | 0.00 0.00 | -0.74 -0.75", "As2 | 2.01 1.99 0.78 | -0.01 0.01 -0.01 | 0.00 0.00 | -0.74 -0.75", "As3 | -0.79 2.00 -2.00 | -0.02 0.01 0.00 | 0.00 0.00 | -0.74 -0.75", "As4 | -0.84 -3.42 -1.86 | 0.00 -0.01 0.02 | 0.00 0.00 | -0.79 -0.75", "As5 | -3.58 -3.56 0.81 | 0.10 0.07 0.03 | 0.00 0.00 | -0.82 -0.80", "As6 | -3.59 -0.76 -2.00 | 0.15 -0.09 0.15 | 0.03 0.00 | -0.82 -0.75", "As7 | 2.04 -0.80 3.59 | -0.14 -0.07 -0.14 | 0.06 0.00 | -0.81 -0.80"]}, "curves_in_HSE06": {"columns": "x | Q in u½Å | the cell's energy in eV above its own minimum, of Cu_Ga–v_As(-2) | of Cu_Ga–v_As(-3). Brackets mark a point that the curve leaves out, as one charge's electrons are changing their state there or before it, and a dash one that wasn't obtained.", "points": ["-1.59 | -13.18 | 2.603 | 3.292", "-1.21 | -10.07 | 1.421 | 2.041", "-0.83 | -6.93 | 0.610 | 1.173", "-0.42 | -3.46 | 0.129 | 0.661", "0.00 | 0.00 | 0.000 | 0.470", "0.14 | 1.19 | 0.010 | 0.410", "0.29 | 2.37 | 0.036 | 0.336", "0.43 | 3.56 | 0.073 | 0.251", "0.57 | 4.75 | 0.118 | 0.165", "0.71 | 5.94 | 0.175 | 0.085", "0.86 | 7.12 | 0.250 | 0.025", "1.00 | 8.31 | 0.356 | 0.000", "1.35 | 11.25 | 0.862 | 0.247", "1.53 | 12.70 | 1.344 | 0.646", "1.72 | 14.33 | (2.199) | 1.450", "1.91 | 15.84 | – | 2.649"]}, "host_crystal": {"primitive_cell_Å": ["2.8340 -2.8341 0.0000", "-2.8340 0.0000 -2.8340", "2.8340 2.8341 0.0000"], "supercell_matrix": [[3, 6, 3], [3, 0, 3], [3, 0, -3]], "nearest_image_Å": 17, "means_over_directions_in_r²SCAN": {"optical_permittivity": 11.67, "static_permittivity": 13.6, "mean_longitudinal_optical_phonon_meV": 36}, "masses_of_one_band_and_valley_in_HSE06": {"electron": {"density_of_states": 0.061, "harmonic_mean": 0.061}, "hole": {"density_of_states": 0.58, "harmonic_mean": 0.13}}}, "notes_on_the_results": {"notes_with_values_in_HSE06_unless_they_name_another_method": ["Cu_Ga–v_As(-2) is never the lowest charge (a negative U), by at least 0.02 eV: -1 and -3 are equal at 1.28 eV from the valence band's edge.", "In HSE06, HISS and r²SCAN the carrier moves to other atoms on the way to the valence band, and the curves follow it. Its first orbital might give a lower barrier.", "In HSE06, DD-r²SCAN, HISS and r²SCAN an atom moves by over 0.6 Å, so one straight vibration describes the change only roughly.", "In r²SCAN the level lies outside the gap, so one of the two charges would give up its carrier to a band.", "In this host bonds that should be equal can come out slightly unequal. "]}, "run_times": ["HSE06 relaxation and search for lower electronic states in our DFT code, 3 runs (215 atoms): 44 to 53 s each on one H100.", "HSE06 in our DFT code: both charges' relaxations, the points of both curves, and the searches for lower electronic states (215 atoms): 392 s on one H100.", "HSE06 relaxation of the perfect supercell, and band edges in the primitive cell, in our DFT code (216 atoms): 17 s on one H200.", "HSE06 electron–phonon couplings with the band edges in our DFT code (215 atoms): 252 s on one H100.", "DD-r²SCAN in our DFT code: both charges' relaxations, the points of both curves, and the searches for lower electronic states (215 atoms): 533 s on one H100.", "DD-r²SCAN relaxation of the perfect supercell, and band edges in the primitive cell, in our DFT code (216 atoms): 23 s on one H100.", "HISS in our DFT code: both charges' relaxations, the points of both curves, and the searches for lower electronic states (215 atoms): 554 s on one H100.", "HISS relaxation of the perfect supercell, and band edges in the primitive cell, in our DFT code (216 atoms): 28 s on one H200.", "r²SCAN in our DFT code: both charges' relaxations, the points of both curves, and the searches for lower electronic states (215 atoms): 3,300 s on 32 vCPUs (AMD EPYC 9755).", "r²SCAN relaxation of the perfect supercell, and band edges in the primitive cell, in our DFT code (216 atoms): 41 s on 32 vCPUs (AMD EPYC)."]}